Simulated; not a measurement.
{"formula": "SnS", "space_group": "Pnma", "property": "point defect", "of": {"defect": "P on S's site"}, "method": {"name": "HSE06 supercell at one k-point, with the atoms held where r²SCAN+rVV10 left them after a search in PBEsol, and corrected for its size", "program": "VASP 6.6.1, with our DFT code for the band gap and the permittivities, our DFT code for the step to the valence-band top, and pydefect 0.10.1 for the correction", "known_error": "Only two deep acceptors' levels were checked, which were 0.06 and 0.13 eV deeper than measured. Any check of this hybrid's levels against measurement, here or in the notes, used r²SCAN's step from the supercell's highest filled level to the valence-band top. None was repeated with the hybrid's own step, which is used here. That step is calculated in our DFT code, and is taken to be the same in VASP. At its one k-point the perfect supercell has relaxed to a structure that differs by 0.10 Å (root mean square) from the crystal's own cell. The band edges are that cell's, and the supercell's may differ, so the levels' places in the gap are less sure."}, "notes": ["Charges from +1 to −1 were calculated, in a supercell of 48 atoms whose images lie 9.7 Å apart. There, at one mean-value k-point, away from Γ, VASP relaxed seven defect structures with PBEsol, and then, with r²SCAN+rVV10, the best at each charge that the defect held. A relaxation stops, often at its first step in the second functional, once it is predicted to gain under 4 meV more in the first or 8 meV in the second, and that gain is counted. One that runs out of steps may have up to 50 meV left. The size correction (after Kumagai and Oba) uses a static permittivity of 23 to 33 by axis.", "Only the nearest neighbours are listed, so longer bonds may be left out.", "A shallow level's depth isn't the hybrid's own, since the model takes its mass and permittivity from the study in r²SCAN."], "caution": "Some of these results are doubtful; see the notes after them.", "values": {"host_band_gap_eV": 1.18, "stable_charges": [0, -1], "transition_levels": [{"charges": "0/-1", "above_valence_band_eV": 0.0, "below_conduction_band_eV": 1.18, "kind": "shallow acceptor"}]}, "structure": {"cell": {"a": 11.176, "b": 3.956, "c": 4.444}, "sites": [["Sn", "4c", 0.1186, 0.25, 0.1289], ["S", "4c", 0.3501, 0.25, 0.0154]], "relaxed_in": "r²SCAN+rVV10", "starting_structure": "a measured one from the Crystallography Open Database"}, "ground_state": {"method": "r²SCAN+rVV10", "program": "our DFT code", "energy_above_hull_meV_per_atom": 0, "magnetic_order": "none"}, "notes_on_the_results": {"notes": ["VASP then ran HSE06 on three of the defect's structures and on the perfect cell, with the atoms held. Those are the states that were stable in r²SCAN or might become so, and the hybrid hasn't tested any other charge. The valence-band top is the perfect cell's highest level, moved by HSE06's own step from its k-point to the true top, and the gap of 1.2 eV is HSE06's by our DFT code. These values leave out spin–orbit coupling, which narrows the ground state's gap by 0.02 eV. The step from the perfect cell's highest filled level to the valence-band top is 0.44 eV, by two HSE06 runs in our DFT code on r²SCAN+rVV10's structures: the perfect supercell at its one k-point, and the crystal's own cell on a k-mesh. Having only one k-point shifts that level, usually downwards through the exact exchange, and counting the step from it cancels that error.", "As the Fermi level rises through the gap, the defect's charge goes from 0 to −1. (0/−1) is shallow: no deeper state of its hole was found, and a hydrogen-like model with a calculated band mass of 0.48 free-electron masses binds it by under 0.01 eV. No positive state was found to be stable in the gap (though the crossing (+1/−1) lies only 0.11 eV inside the valence band).", "Counting from the valence-band top, the study from r²SCAN+rVV10's energies, in the same gap, has (0/−1) shallow, under 0.01 eV from the valence-band top by a hydrogen-like model.", "At a charge of −1, it has 5 Sn at 2.63 to 3.14 Å, where S had 3 Sn at 2.64 Å.", "At a charge of +1 at least one starting structure didn't settle, or rearranged the whole cell, and is left out.", "The remaining notes are on the crystal's structure and ground state.", "At its size, the gap in r²SCAN+rVV10 is typically 20 to 40% too narrow, by our tests, and can be under half the real one."]}, "run_times": {"this_property": ["Our DFT code, r²SCAN single point, 2 runs (8 atoms): 4 s (50 k-points) and 9 s (210 k-points) on 4 vCPUs (Intel Xeon 6975P-C).", "Our DFT code, r²SCAN single point with band energies, 5 runs (8 atoms): from 5 s (50 k-points, bands at 6 k-points) to 11 s (50 k-points, bands at 35 k-points) on 4 vCPUs, summing to 38 s.", "Our DFT code, HSE06 single point with band energies (8 atoms, 72 k-points, bands at 8 k-points): 2.0 min on 16 vCPUs (AMD EPYC).", "Our DFT code, r²SCAN DFPT Γ-point phonons, permittivity and Born charges with their ground state (8 atoms, 120 k-points, 360-point k-mesh for the density and further k-points of its own for the field's response): 6.5 min on 4 vCPUs (Intel Xeon Platinum 8488C).", "pydefect, finite-size charge corrections, 8 runs: 2 to 3 s each on 4 vCPUs (AMD EPYC), summing to 19 s.", "Our DFT code, HSE06 single point of the perfect supercell for the step to the valence-band top (48 atoms, 1 k-point): 14 s on 16 vCPUs (Intel Xeon).", "Our DFT code, HSE06 single point with band edges for the step to the valence-band top (8 atoms, 126 k-points): 14 s on 16 vCPUs (Intel Xeon).", "Its runs, timed or not, include those on the perfect crystal, and the semilocal search for the defect's structures."]}}